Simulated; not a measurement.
{"series": "on several surfaces: Ti(NMe₂)₄ dissociates at its bond to NMe₂", "what_changes": "the surface", "about": "These values are gathered from the members' own records, and the series may have further members that aren't given here. A pair of members is compared in the methods that have both. The methods disagree on it if two put it in opposite orders, each by more than any stated margin, and it's otherwise too close to tell if one is within that margin. Signs are counted likewise. A percentage is null where the mean size is within the margin. Agreement between methods doesn't show that they're right.", "quantities": [{"quantity": "the barrier from the lowest earlier minimum on the surface to the saddle, in eV"}, {"quantity": "the largest rise on the whole way from the reactants to the products, any desorption included, in eV"}, {"quantity": "the saddle's energy from the gas, in eV", "methods_and_checks": [{"for": ["Mo(110), with half a layer of O in threefold hollows (2×1)", "Ru(0001), with a quarter layer of O in hcp hollows (2×2)", "W(110), with half a layer of O in threefold hollows (2×1)", "bare Ag(111)", "bare Al(111)", "bare Au(111)", "bare Cu(100)", "bare Cu(110)", "bare Cu(111)", "bare Ir(111)", "bare Mo(110)", "bare Nb(110)", "bare Pt(111)", "bare Re(0001)", "bare Ru(0001)", "bare Ta(110)", "bare W(110)"], "about": "Plane-wave PAW DFT on slabs in the DFT code, with no zero-point terms. A learned potential proposed the structures, r²SCAN+rVV10 converged them, and any other method is a single point on those. This sort of step missed our check against measurements. Against 10 barriers from the gas to the dissociation of H₂, CH₄ and NH₃ on elemental metals, derived from experiments, r²SCAN+rVV10 was off by 0.34 eV on average (55% of their mean size), and too low in 9. Of 24 differences over 0.3 eV between those cases, r²SCAN+rVV10 had the right sign in 24, and was off by 0.26 eV (35%) on average. Most of the references are for a rigid face, where ours relaxes. That of H₂ on Ru is on the way in from the gas, where ours is a later saddle. No precursor was checked. RPBE has no dispersion term, so can put a state that dispersion binds, as it does a large adsorbed molecule, far too high. The methods' agreement is therefore also counted without it."}, {"for": ["bare AlN(10-10)", "bare GaAs(110)", "bare Ge(100), with buckled dimers (p(2×2))", "bare InAs(110)", "bare InP(110)", "bare Si(100), with buckled dimers (p(2×2))", "bare monoclinic WO₃(001)", "bare rutile TiO₂(110)"], "about": "Plane-wave PAW DFT on slabs in the DFT code, with no zero-point terms. A learned potential proposed the structures, r²SCAN+rVV10 converged them, and any other method is a single point on those. This sort of step missed our check against measurements. Against 2 measured activation energies of water's and methanol's sticking on Si(001), with zero-point terms added, r²SCAN+rVV10 was off by 0.45 eV on average (123% of their mean size), and too low in each. On the same structures the error was 0.27 eV (74%) in HSE06-D3(BJ), 0.33 eV (92%) in rev-vdW-DF2, 0.15 eV (40%) in RPBE. An apparent activation energy of sticking is only a rough measure of the saddle's energy from the gas. No precursor was checked. RPBE has no dispersion term, so can put a state that dispersion binds, as it does a large adsorbed molecule, far too high. The methods' agreement is therefore also counted without it."}, {"for": ["bare Co(0001)", "bare Ni(111)", "bare Pd(111)", "bare RuO₂(110)", "bare Ti(0001)"], "about": "Plane-wave PAW DFT on slabs in the DFT code, with no zero-point terms. A learned potential proposed the structures, r²SCAN+rVV10 converged them, and any other method is a single point on those. This sort of step missed our check against measurements. Against 10 barriers from the gas to the dissociation of H₂, CH₄ and NH₃ on elemental metals, derived from experiments, r²SCAN+rVV10 was off by 0.34 eV on average (55% of their mean size), and too low in 9. Of 24 differences over 0.3 eV between those cases, r²SCAN+rVV10 had the right sign in 24, and was off by 0.26 eV (35%) on average. Most of the references are for a rigid face, where ours relaxes. That of H₂ on Ru is on the way in from the gas, where ours is a later saddle. No precursor was checked. The methods' agreement is therefore also counted without them."}], "members": [{"member": "Mo(110), with half a layer of O in threefold hollows (2×1)", "note": "Its own record lists a doubt.", "r²SCAN+rVV10": -2.22, "rev-vdW-DF2": -1.68, "RPBE": 1.69}, {"member": "Ru(0001), with a quarter layer of O in hcp hollows (2×2)", "note": "Its own record lists a doubt. Its path starts with one bond already parted, for which no saddle was located.", "r²SCAN+rVV10": -2.46, "rev-vdW-DF2": -1.94, "RPBE": 1.44}, {"member": "W(110), with half a layer of O in threefold hollows (2×1)", "r²SCAN+rVV10": -1.86, "rev-vdW-DF2": -1.34, "RPBE": 2.0}, {"member": "bare Ag(111)", "r²SCAN+rVV10": 0.01, "rev-vdW-DF2": 0.46, "RPBE": 2.93}, {"member": "bare Al(111)", "note": "Only a part of the step has a saddle."}, {"member": "bare AlN(10-10)", "note": "Its own record lists a doubt.", "r²SCAN+rVV10": -3.64, "HSE06-D3(BJ)": -4.0, "rev-vdW-DF2": -3.15, "RPBE": -0.32, "ωB97M-V": -3.87}, {"member": "bare Au(111)", "note": "Its own record lists a doubt.", "r²SCAN+rVV10": -0.58, "rev-vdW-DF2": -0.14, "RPBE": 2.45}, {"member": "bare Co(0001)", "note": "Its own record lists a doubt.", "r²SCAN+rVV10": -1.78, "rev-vdW-DF2": -1.3, "RPBE": 1.73}, {"member": "bare Cu(100)", "note": "Its own record lists a doubt.", "r²SCAN+rVV10": -1.31, "rev-vdW-DF2": -0.62, "RPBE": 2.24}, {"member": "bare Cu(110)", "note": "Its own record lists a doubt.", "r²SCAN+rVV10": -1.61, "rev-vdW-DF2": -0.83, "RPBE": 2.1}, {"member": "bare Cu(111)", "note": "Its own record lists a doubt.", "r²SCAN+rVV10": -0.85, "rev-vdW-DF2": -0.28, "RPBE": 2.59}, {"member": "bare GaAs(110)", "note": "Only a later part of the step has a saddle."}, {"member": "bare Ge(100), with buckled dimers (p(2×2))", "r²SCAN+rVV10": -2.01, "HSE06-D3(BJ)": -2.03, "rev-vdW-DF2": -1.35, "RPBE": 0.88}, {"member": "bare InAs(110)", "note": "Only a later part of the step has a saddle."}, {"member": "bare InP(110)", "note": "Only a later part of the step has a saddle."}, {"member": "bare Ir(111)", "note": "Its own record lists a doubt. Its saddle is very loose, or another motion's.", "r²SCAN+rVV10": -2.88, "rev-vdW-DF2": -2.22, "RPBE": 0.93}, {"member": "bare Mo(110)", "r²SCAN+rVV10": -3.04, "rev-vdW-DF2": -2.63, "RPBE": 0.5}, {"member": "bare Nb(110)", "note": "Its own record lists a doubt. The program warned of one of its states in rev-vdW-DF2 and RPBE.", "r²SCAN+rVV10": -2.6, "rev-vdW-DF2": -2.09, "RPBE": 0.76}, {"member": "bare Ni(111)", "note": "Its own record lists a doubt.", "r²SCAN+rVV10": -1.87, "rev-vdW-DF2": -1.46, "RPBE": 1.82}, {"member": "bare Pd(111)", "note": "Its own record lists a doubt. Its saddle is very loose, or another motion's.", "r²SCAN+rVV10": -2.29, "rev-vdW-DF2": -1.76, "RPBE": 1.65}, {"member": "bare Pt(111)", "note": "Only a later part of the step has a saddle."}, {"member": "bare Re(0001)", "r²SCAN+rVV10": -2.89, "rev-vdW-DF2": -2.24, "RPBE": 1.16}, {"member": "bare Ru(0001)", "r²SCAN+rVV10": -2.97, "rev-vdW-DF2": -2.26, "RPBE": 1.35}, {"member": "bare RuO₂(110)", "note": "A path with no barrier was found."}, {"member": "bare Si(100), with buckled dimers (p(2×2))", "note": "Its own record lists a doubt. A deeper minimum, in which a bond had already parted, isn't counted.", "r²SCAN+rVV10": -3.29, "HSE06-D3(BJ)": -3.42, "rev-vdW-DF2": -2.86, "RPBE": -0.55}, {"member": "bare Ta(110)", "note": "The program warned of one of its states in rev-vdW-DF2 and RPBE.", "r²SCAN+rVV10": -3.04, "rev-vdW-DF2": -2.32, "RPBE": 0.5}, {"member": "bare Ti(0001)", "note": "Its own record lists a doubt. Its path starts with one bond already parted, for which no saddle was located. The program warned of one of its states in rev-vdW-DF2 and RPBE.", "r²SCAN+rVV10": -2.51, "rev-vdW-DF2": -2.75, "RPBE": 0.15}, {"member": "bare W(110)", "note": "On a finer k-mesh, r²SCAN+rVV10 gives -3.25 eV.", "r²SCAN+rVV10": -3.3, "rev-vdW-DF2": -2.76, "RPBE": 0.42}, {"member": "bare monoclinic WO₃(001)", "note": "No path was found."}, {"member": "bare rutile TiO₂(110)", "note": "Its value was withheld."}], "agreement": {"margin": 0.03, "rev-vdW-DF2 against r²SCAN+rVV10": {"on_each_member's_sign": {"agree": 21, "disagree": 0, "too_close_to_tell": 1}, "on_each_pair's_order": {"agree": 217, "disagree": 7, "too_close_to_tell": 7}, "mean_difference": 0.521, "mean_absolute_difference_as_percent_of_the_mean_size": 24.4, "mean_absolute_difference_in_changes_between_members_as_percent_of_their_mean_size": 17.7}, "HSE06-D3(BJ) against r²SCAN+rVV10": {"on_each_member's_sign": {"agree": 3, "disagree": 0}, "on_each_pair's_order": {"agree": 3, "disagree": 0}, "mean_difference": -0.17, "mean_absolute_difference_as_percent_of_the_mean_size": 5.7, "mean_absolute_difference_in_changes_between_members_as_percent_of_their_mean_size": 20.9}, "RPBE against r²SCAN+rVV10": {"on_each_member's_sign": {"agree": 2, "disagree": 19, "too_close_to_tell": 1}, "on_each_pair's_order": {"agree": 205, "disagree": 22, "too_close_to_tell": 4}, "mean_difference": 3.52, "mean_absolute_difference_as_percent_of_the_mean_size": 157.9, "mean_absolute_difference_in_changes_between_members_as_percent_of_their_mean_size": 47.3}}}, {"quantity": "the adsorption energy, in eV"}, {"quantity": "the reaction energy, in eV", "methods_and_checks": [{"for": ["Mo(110), with half a layer of O in threefold hollows (2×1)", "Ru(0001), with a quarter layer of O in hcp hollows (2×2)", "W(110), with half a layer of O in threefold hollows (2×1)", "bare Ag(111)", "bare Al(111)", "bare Au(111)", "bare Cu(100)", "bare Cu(110)", "bare Cu(111)", "bare Ir(111)", "bare Mo(110)", "bare Nb(110)", "bare Pt(111)", "bare Re(0001)", "bare Ru(0001)", "bare Ta(110)", "bare W(110)"], "about": "Plane-wave PAW DFT on slabs in the DFT code, with no zero-point terms. A learned potential proposed the structures, r²SCAN+rVV10 converged them, and any other method is a single point on those. This sort of step missed our check against measurements. Against 10 barriers from the gas to the dissociation of H₂, CH₄ and NH₃ on elemental metals, derived from experiments, r²SCAN+rVV10 was off by 0.34 eV on average (55% of their mean size), and too low in 9. Of 24 differences over 0.3 eV between those cases, r²SCAN+rVV10 had the right sign in 24, and was off by 0.26 eV (35%) on average. Most of the references are for a rigid face, where ours relaxes. That of H₂ on Ru is on the way in from the gas, where ours is a later saddle. No precursor was checked. RPBE has no dispersion term, so can put a state that dispersion binds, as it does a large adsorbed molecule, far too high. The methods' agreement is therefore also counted without it."}, {"for": ["bare AlN(10-10)", "bare GaAs(110)", "bare Ge(100), with buckled dimers (p(2×2))", "bare InAs(110)", "bare InP(110)", "bare Si(100), with buckled dimers (p(2×2))", "bare monoclinic WO₃(001)", "bare rutile TiO₂(110)"], "about": "Plane-wave PAW DFT on slabs in the DFT code, with no zero-point terms. A learned potential proposed the structures, r²SCAN+rVV10 converged them, and any other method is a single point on those. This sort of step missed our check against measurements. Against 2 measured activation energies of water's and methanol's sticking on Si(001), with zero-point terms added, r²SCAN+rVV10 was off by 0.45 eV on average (123% of their mean size), and too low in each. On the same structures the error was 0.27 eV (74%) in HSE06-D3(BJ), 0.33 eV (92%) in rev-vdW-DF2, 0.15 eV (40%) in RPBE. An apparent activation energy of sticking is only a rough measure of the saddle's energy from the gas. No precursor was checked. RPBE has no dispersion term, so can put a state that dispersion binds, as it does a large adsorbed molecule, far too high. The methods' agreement is therefore also counted without it."}, {"for": ["bare Co(0001)", "bare Ni(111)", "bare Pd(111)", "bare RuO₂(110)", "bare Ti(0001)"], "about": "Plane-wave PAW DFT on slabs in the DFT code, with no zero-point terms. A learned potential proposed the structures, r²SCAN+rVV10 converged them, and any other method is a single point on those. This sort of step missed our check against measurements. Against 10 barriers from the gas to the dissociation of H₂, CH₄ and NH₃ on elemental metals, derived from experiments, r²SCAN+rVV10 was off by 0.34 eV on average (55% of their mean size), and too low in 9. Of 24 differences over 0.3 eV between those cases, r²SCAN+rVV10 had the right sign in 24, and was off by 0.26 eV (35%) on average. Most of the references are for a rigid face, where ours relaxes. That of H₂ on Ru is on the way in from the gas, where ours is a later saddle. No precursor was checked. The methods' agreement is therefore also counted without them."}], "members": [{"member": "Mo(110), with half a layer of O in threefold hollows (2×1)", "note": "Its own record lists a doubt.", "r²SCAN+rVV10": -3.47, "rev-vdW-DF2": -2.97, "RPBE": 0.36}, {"member": "Ru(0001), with a quarter layer of O in hcp hollows (2×2)", "note": "Its own record lists a doubt.", "r²SCAN+rVV10": -3.49, "rev-vdW-DF2": -2.87, "RPBE": 0.59}, {"member": "W(110), with half a layer of O in threefold hollows (2×1)", "r²SCAN+rVV10": -3.3, "rev-vdW-DF2": -2.76, "RPBE": 0.57}, {"member": "bare Ag(111)", "r²SCAN+rVV10": -0.48, "rev-vdW-DF2": -0.03, "RPBE": 2.49}, {"member": "bare Al(111)", "note": "Its own record lists a doubt.", "r²SCAN+rVV10": -1.03, "rev-vdW-DF2": -1.13, "RPBE": 1.21}, {"member": "bare AlN(10-10)", "note": "Its own record lists a doubt.", "r²SCAN+rVV10": -4.92, "HSE06-D3(BJ)": -5.32, "rev-vdW-DF2": -4.42, "RPBE": -1.51, "ωB97M-V": -5.08}, {"member": "bare Au(111)", "note": "Its own record lists a doubt.", "r²SCAN+rVV10": -1.08, "rev-vdW-DF2": -0.59, "RPBE": 2.23}, {"member": "bare Co(0001)", "note": "Its own record lists a doubt.", "r²SCAN+rVV10": -2.31, "rev-vdW-DF2": -1.83, "RPBE": 1.24}, {"member": "bare Cu(100)", "note": "Its own record lists a doubt.", "r²SCAN+rVV10": -1.95, "rev-vdW-DF2": -1.29, "RPBE": 1.47}, {"member": "bare Cu(110)", "note": "Its own record lists a doubt.", "r²SCAN+rVV10": -2.76, "rev-vdW-DF2": -1.93, "RPBE": 1.0}, {"member": "bare Cu(111)", "note": "Its own record lists a doubt.", "r²SCAN+rVV10": -1.33, "rev-vdW-DF2": -0.8, "RPBE": 1.81}, {"member": "bare GaAs(110)", "note": "Its own record lists a doubt.", "r²SCAN+rVV10": -1.36, "HSE06-D3(BJ)": -1.66, "rev-vdW-DF2": -0.88, "RPBE": 1.3}, {"member": "bare Ge(100), with buckled dimers (p(2×2))", "r²SCAN+rVV10": -2.46, "HSE06-D3(BJ)": -2.6, "rev-vdW-DF2": -1.76, "RPBE": 0.51}, {"member": "bare InAs(110)", "note": "Its own record lists a doubt.", "r²SCAN+rVV10": -0.93, "HSE06-D3(BJ)": -1.22, "rev-vdW-DF2": -0.58, "RPBE": 1.12, "ωB97M-V": -1.03}, {"member": "bare InP(110)", "note": "Its own record lists a doubt. In RPBE another of its products lies lower.", "r²SCAN+rVV10": -1.16, "HSE06-D3(BJ)": -1.41, "rev-vdW-DF2": -0.8, "RPBE": 1.16}, {"member": "bare Ir(111)", "note": "Its own record lists a doubt.", "r²SCAN+rVV10": -3.97, "rev-vdW-DF2": -3.12, "RPBE": 0.51}, {"member": "bare Mo(110)", "r²SCAN+rVV10": -3.91, "rev-vdW-DF2": -3.49, "RPBE": -0.47}, {"member": "bare Nb(110)", "note": "Its own record lists a doubt.", "r²SCAN+rVV10": -3.37, "rev-vdW-DF2": -2.91, "RPBE": -0.21}, {"member": "bare Ni(111)", "note": "Its own record lists a doubt.", "r²SCAN+rVV10": -2.49, "rev-vdW-DF2": -2.03, "RPBE": 1.22}, {"member": "bare Pd(111)", "note": "Its own record lists a doubt.", "r²SCAN+rVV10": -2.9, "rev-vdW-DF2": -2.38, "RPBE": 1.18}, {"member": "bare Pt(111)", "note": "Its own record lists a doubt.", "r²SCAN+rVV10": -3.6, "rev-vdW-DF2": -2.77, "RPBE": 0.77}, {"member": "bare Re(0001)", "r²SCAN+rVV10": -3.82, "rev-vdW-DF2": -3.15, "RPBE": 0.28}, {"member": "bare Ru(0001)", "r²SCAN+rVV10": -4.08, "rev-vdW-DF2": -3.38, "RPBE": 0.21}, {"member": "bare RuO₂(110)", "note": "Its own record lists a doubt.", "r²SCAN+rVV10": -5.73, "rev-vdW-DF2": -5.17, "RPBE": -1.06}, {"member": "bare Si(100), with buckled dimers (p(2×2))", "note": "Its own record lists a doubt. A deeper minimum, in which a bond had already parted, isn't counted.", "r²SCAN+rVV10": -3.92, "HSE06-D3(BJ)": -4.12, "rev-vdW-DF2": -3.5, "RPBE": -1.13}, {"member": "bare Ta(110)", "r²SCAN+rVV10": -3.87, "rev-vdW-DF2": -3.21, "RPBE": -0.59}, {"member": "bare Ti(0001)", "note": "Its own record lists a doubt. In RPBE another of its products lies lower. The program warned of one of its states in rev-vdW-DF2.", "r²SCAN+rVV10": -2.9, "rev-vdW-DF2": -3.09, "RPBE": 0.05}, {"member": "bare W(110)", "note": "On a finer k-mesh, r²SCAN+rVV10 gives -4.25 eV.", "r²SCAN+rVV10": -4.3, "rev-vdW-DF2": -3.79, "RPBE": -0.8}, {"member": "bare monoclinic WO₃(001)", "note": "Its own record lists a doubt. In RPBE another of its products lies lower.", "r²SCAN+rVV10": -2.68, "HSE06-D3(BJ)": -1.4, "rev-vdW-DF2": -1.85, "RPBE": 2.87}, {"member": "bare rutile TiO₂(110)", "note": "Its own record lists a doubt. In RPBE another of its products lies lower. A deeper minimum, in which a bond had already parted, isn't counted.", "r²SCAN+rVV10": -3.46, "HSE06-D3(BJ)": -3.68, "rev-vdW-DF2": -2.86, "RPBE": 0.59}], "agreement": {"margin": 0.03, "rev-vdW-DF2 against r²SCAN+rVV10": {"on_each_member's_sign": {"agree": 29, "disagree": 0, "too_close_to_tell": 1}, "on_each_pair's_order": {"agree": 398, "disagree": 24, "too_close_to_tell": 13}, "mean_difference": 0.523, "mean_absolute_difference_as_percent_of_the_mean_size": 18.7, "mean_absolute_difference_in_changes_between_members_as_percent_of_their_mean_size": 15.9}, "HSE06-D3(BJ) against r²SCAN+rVV10": {"on_each_member's_sign": {"agree": 8, "disagree": 0}, "on_each_pair's_order": {"agree": 25, "disagree": 2, "too_close_to_tell": 1}, "mean_difference": -0.065, "mean_absolute_difference_as_percent_of_the_mean_size": 14.7, "mean_absolute_difference_in_changes_between_members_as_percent_of_their_mean_size": 26.7}, "ωB97M-V against r²SCAN+rVV10": {"on_each_member's_sign": {"agree": 2, "disagree": 0}, "on_each_pair's_order": {"agree": 1, "disagree": 0}, "mean_difference": -0.13, "mean_absolute_difference_as_percent_of_the_mean_size": 4.4, "mean_absolute_difference_in_changes_between_members_as_percent_of_their_mean_size": 1.5}, "RPBE against r²SCAN+rVV10": {"on_each_member's_sign": {"agree": 7, "disagree": 23}, "on_each_pair's_order": {"agree": 352, "disagree": 68, "too_close_to_tell": 15}, "mean_difference": 3.53, "mean_absolute_difference_as_percent_of_the_mean_size": 121.8, "mean_absolute_difference_in_changes_between_members_as_percent_of_their_mean_size": 58.9}}}]}